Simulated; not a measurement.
{"step": "CH2OH* → CH2* + OH*", "face": "CoSi₂(111)", "about": "Part of a network of reactions for the thermal atomic layer deposition of CoSi2 on itself. The slab was cut from the crystal at rev-vdW-DF2's lattice (a = 5.349 Å), and is 10.7 Å thick, with its lowest 50% of atoms held and Si outermost. In rev-vdW-DF2 it had the lowest surface energy of 18 endings of 9 low-index faces that aren't polar, each in its smallest cell, at chemical potentials midway between those of the film's equilibria with its two neighbouring solids. In rev-vdW-DF2's tests of this slab with Cl, CO and an adatom, a finer k-mesh than the energies' moved an energy of adsorption by up to 0.02 eV (1.6%), a wider cell (where the site was the same) by 0.01 eV (1.2%), and more held layers by 0.09 eV (7.5%), where the percentages are of those energies' mean size.", "method": "Plane-wave PAW DFT in our DFT code. rev-vdW-DF2 made the structures and vibrations, from starts that learned potentials proposed, and r²SCAN+rVV10, optB88-vdW and RPBE are single points on those structures. optB88-vdW is close kin to rev-vdW-DF2, so their agreement shows little, and RPBE has no dispersion, so it binds large fragments too weakly. A star marks what is adsorbed. Each fragment is alone in its cell on a clean face, where a film that grows is crowded and rough. Energies are electronic, with no zero-point energy unless they say so. The slab is Co36Si72, with its lowest 54 atoms held, in a cell of 1.12 nm² by 27.5 Å, with a dipole correction. Its k-mesh is 2×2 shifted for structures and 3×3 shifted for energies, which are extrapolated from a Gaussian smearing of 0.2 eV. Each energy had a search for lower electronic states. rev-vdW-DF2's also tested for a magnet, and the other methods have spin only where it found one. Wavenumbers are with the slab held still, so by the reduced mass the stretch of a bond to one of its atoms is too low, by up to about half where that atom is much the lighter. Reactants and products are each at their lowest found, and apart, from runs that aren't among those timed here. Atoms count as bonded within 1.22 times the sum of their covalent radii plus 0.1 Å, and hollows of different stacking aren't told apart.", "search": "The learned potential PET-MAD began 18 scans and 40 guesses with the bonds half made, and refined the lowest, which it also tried at 24 other places. Another learned potential climbed from 32 copies of the lowest tops. DFT tried 2 of the lowest paths, and a lower one may exist. Moves between sites and conformers are taken to be faster than the step. One calculator jumped between all these structures, which is the likely cause of any warning on its trajectory's energy.", "known_errors": ["Against 15 barriers of small molecules on Ru, Rh, Ir and NiAl, derived from measurements (three are those of functionals that match molecular beams, one of them RPBE), the mean absolute error was 0.41 eV (46% of the mean size) in rev-vdW-DF2, 0.50 (55%) in r²SCAN+rVV10, 0.35 (39%) in optB88-vdW and 0.16 (18%) in RPBE. On average rev-vdW-DF2 put the 7 from the gas 0.56 eV (77%) too low, the 5 splittings on the surface 0.29 eV (31%) too low and the 3 recombinations 0.28 eV (22%) too high. In rev-vdW-DF2, 29 differences between them of over 0.2 eV (0.87 on average) were 58% off, and 86% had the right sign. So rev-vdW-DF2 missed our pass mark (0.2 eV and 25%, with differences under 50% off and 85% right in sign). RPBE met it. Trends between faces are barely tested. No measured case had a halogen, a precursor or a large ligand, or was on Mo or a silicide.", "A random 162 steps were searched again on PET-MAD alone, about three times as hard and from another seed. In rev-vdW-DF2 its top was over 0.1 eV lower (about 14% of a typical barrier) in 24, and that much higher in 11. Only 10 of the lower ones were converged saddles that lead to the products, and those were at most 0.5 eV lower.", "As a test of the program alone, VASP made r²SCAN+rVV10 single points on the same structures for 1099 steps of smaller fragments without spin. Its barriers differed from our DFT code's by a mean 0.004 eV (0.6% of their mean size), and by at most 0.03."], "outcome": "The top is a saddle that was converged on DFT's forces, with a negative curvature along its mode. DFT relaxations from its two sides gave the structures before and after it. Those could stop at 0.05 eV/Å, so either may be a shelf and no true minimum.", "top_above_the_reactants_eV": {"rev-vdW-DF2": 0.31, "r²SCAN+rVV10": 0.22, "optB88-vdW": 0.36, "RPBE": 0.46, "range": "0.24 eV, 71% of their mean size (0.14 eV without RPBE)"}, "reaction_energy_eV": {"rev-vdW-DF2": -1.05, "r²SCAN+rVV10": -1.23, "optB88-vdW": -1.06, "RPBE": -0.93, "range": "0.30 eV, 28% of their mean size (0.18 eV without RPBE)", "signs": "agree"}, "rates": {"about": "By transition-state theory, at kT/h over the highest in free energy of the top and the two sides, with no tunnelling, diffusion or count of equivalent paths. Where two fragments meet, a constant is per site, and is to be multiplied by both coverages. The adsorbate's atoms vibrate harmonically on a rigid slab, with imaginary modes and those under 50 cm⁻¹ raised to that, which understates the entropy of what is loosely bound.", "°C": [200, 300, 400], "forward": {"rev-vdW-DF2_zero_point_change_to_the_top_eV": -0.05, "rev-vdW-DF2_prefactor_over_the_top_at_300_°C_per_s": "1.1e+12", "log10_rate_constant_per_s": {"rev-vdW-DF2": [9.2, 9.8, 10.1], "r²SCAN+rVV10": [10.2, 10.6, 10.8], "optB88-vdW": [8.7, 9.3, 9.7], "RPBE": [7.6, 8.4, 9.0], "range": [2.6, 2.2, 1.8], "range_without_RPBE": [1.5, 1.3, 1.1]}}, "backward": {"rev-vdW-DF2_zero_point_change_to_the_top_eV": 0.04, "rev-vdW-DF2_prefactor_over_the_top_at_300_°C_per_s": "1.0e+12", "log10_rate_constant_per_s": {"rev-vdW-DF2": [-2.9, -0.3, 1.5], "r²SCAN+rVV10": [-3.8, -1.1, 0.9], "optB88-vdW": [-3.5, -0.8, 1.1], "RPBE": [-3.2, -0.5, 1.3], "range": [0.9, 0.8, 0.6], "range_without_RPBE": [0.9, 0.8, 0.6]}}}, "in_rev-vdW-DF2": {"apart": {"CH2OH*": "C to 1 Si", "CH2*": "C to 1 Co and 1 Si", "OH*": "O to 1 Si"}, "along_the_path": {"before": {"eV_against_the_top_on_the_structures_mesh": -0.07, "parting_C1–O4_Å": 1.57, "bonded": "C to 1 Co and 1 Si; O to 1 Si"}, "top": {"eV_against_the_top_on_the_structures_mesh": 0.0, "parting_C1–O4_Å": 1.82, "bonded": "C to 1 Co and 1 Si; O to 1 Si"}, "after": {"eV_against_the_top_on_the_structures_mesh": -1.45, "parting_C1–O4_Å": 3.06, "bonded": "C to 1 Co and 1 Si; O to 1 Si"}}, "at_the_top": {"bonds_to_the_slab_Å": {"C1–Co(s)": [1.95], "C1–Si(s)": [2.37], "O4–Si(s)": [1.79]}, "own_bonds_Å": {"C1–H2": 1.1, "C1–H3": 1.1, "O4–H5": 0.98}, "bader_charge_e": -0.66, "bader_charges_e": {"C1": -0.16, "H2": 0.05, "H3": 0.06, "O4": -1.17, "H5": 0.57}, "work_function_eV": {"clean": 5.15, "with_it": 4.68}, "d_band_centre_of_the_bonded_atoms_when_clean_eV": -1.26, "largest_move_of_a_slab_atom_Å": 0.25, "wavenumbers_cm-1": "304i 132 146 191 475 501 667 742 815 1015 1135 1353 2958 3044 3528", "structure_Å": "C1 0.00 0.00 1.42; H2 0.74 -0.22 2.21; H3 -0.73 0.75 1.77; O4 -1.15 -1.36 1.81; H5 -0.62 -2.16 2.03; Co(s) 0.54 -0.13 -0.44; Si(s) -1.39 -1.32 0.03"}}, "run_times": ["a search for a fragment's poses with the learned potential PET-MAD (113 atoms): 272 s on 16 vCPUs (AMD EPYC).", "a search for a step's saddles with the learned potential PET-MAD (113 atoms): 2,325 s on 16 vCPUs (AMD EPYC).", "rev-vdW-DF2 search for a saddle and its ends in our DFT code, with the learned potential PET-MAD choosing the steps (113 atoms): 701 s on 16 vCPUs (AMD EPYC).", "rev-vdW-DF2 relaxation of a slab in our DFT code (108 atoms): 32 s on 16 vCPUs (AMD EPYC).", "rev-vdW-DF2 single point on a slab in our DFT code, with a search for lower electronic states, 3 runs (108 to 113 atoms): 19 to 394 s each on 16 vCPUs (AMD EPYC, Intel Xeon).", "r²SCAN+rVV10 single point on a slab in our DFT code, with a search for lower electronic states, 2 runs (108 to 113 atoms): 115 to 247 s each on 16 vCPUs (AMD EPYC).", "optB88-vdW single point on a slab in our DFT code, with a search for lower electronic states, 2 runs (108 to 113 atoms): 45 to 82 s each on 16 vCPUs (AMD EPYC).", "RPBE single point on a slab in our DFT code, with a search for lower electronic states, 2 runs (108 to 113 atoms): 34 to 39 s each on 16 vCPUs (AMD EPYC).", "searches for saddles and their ends with a learned potential, and not DFT (113 atoms): 19 s on one shared H100.", "rev-vdW-DF2 force constants of an adsorbate by finite differences in our DFT code (113 atoms): 585 s on 16 vCPUs (AMD EPYC)."]}